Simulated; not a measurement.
{"material": "amorphous La₂O₃", "defect": "Ag in place of La", "method": "These results are calculated by density functional theory, in the hybrid HSE06 unless a key names another functional. The film is modelled by 6 periodic cells, with no surface, which were chosen from 9 for a low energy and a wide gap. First the learned potential PET-MAD-S 1.6 quenched them from the melt at about 400 K/ps, with springs to keep hot anions from pairing. r²SCAN then aged each by keeping whichever of over 100 local disturbances lowered it, and r²SCAN+rVV10 relaxed it to zero stress. Plain r²SCAN then relaxed its atoms once more. Each site is a random La atom of a cell. The film only relaxes about the defect, and isn't melted or annealed with it, so an impurity that was there during growth may be bonded otherwise. Our plane-wave PAW DFT code relaxed each charge at fixed volume and spin, first in r²SCAN (500 eV) from distorted starts and from the neighbouring charges' structures, and then in HSE06 (450 eV) from the best of those, at Γ. Spin–orbit coupling and zero-point motion are left out. Charged cells have Kumagai and Oba's correction, and vertical levels that of Gake et al., both in our own code, with the film's dielectric constants from perturbation theory in r²SCAN, at Γ in one to three of its cells.", "known_error": "In our tests, mostly on vacancies, H and main-group guests in oxides and nitrides, a site's thermodynamic level in HSE06 moved by 0.05 eV in VASP at the same structures (root mean square), by 0.2 in a cell four times as large, and by 0.2 with 60% more starts, which moved a mean of six sites by 0.1. Most hardly moved, and a few by 1 eV or more. Those starts moved HSE06's vertical levels by 0.4 eV, and formation energies in both HSE06 and r²SCAN by 0.2, apart from two sites in Si₃N₄. Where we compared them, HSE06's gaps of such cells lay from about 1.5 eV under measured ones (SiO₂ and AlN) to about 1 over (Nb₂O₅), so whether a level near an edge is in a real film's gap isn't settled.", "check_against_measurements": "In HSE06, eleven vertical levels in amorphous oxides were 0.9 eV from measured absorption, photoemission and detrapping energies (root mean square), which misses our bar of 0.6, though an absorption also has the attraction that these leave out. The error in a change was 1.2 eV, against 2.1 for predicting none. HSE06's thermodynamic levels in two silicate glasses failed against redox potentials in melts: under 80% of pairs were in order, and changes were worse than predicting none. A melt compensates each charge and these cells don't, and the errors follow the defect's charge, by about 1 eV for each unit.", "definitions": "A level is the Fermi level at which two relaxed charges are equal in energy, whatever barrier lies between them. A vertical level keeps the atoms of its first charge, and has no attraction between electron and hole. Each method's edges are its own highest filled and lowest empty levels of the same cell with nothing added. They can be tail states, and they and the film's own traps can lie on the miscoordinated atoms that a fast quench leaves. U is the level at which a charge gains an electron less that at which it loses one. It is given only at sites where every carrier is on or beside the defect, and the spin on the Ag changes in both steps with no bond between anions made or broken, so its mean needn't be the difference of the mean levels. A carrier counts as spread if under about half of it lies in a sphere of 15 atoms' volume. So small a cell can't hold a shallow, hydrogen-like state. A state with no unpaired electron is spin-restricted. Each method has its own state of each charge, which is the lowest that it found, except that one with a spread carrier has to be 0.7 eV lower to count, and one with a carrier trapped elsewhere 0.5 eV. Charges that weren't tried can be lower, as the film itself can trap further carriers. A bond is any contact within 0.45 Å of the covalent radii's sum that no third atom bridges at over 80°. Formation energies have the Fermi level at the method's own valence edge, and exchange atoms with fcc Ag and double hcp La. They leave out what the glass itself gained, where undoing the defect shows a gain. If the Ag held all the change, its formal valence would be the charge plus 3. An atom's spin or share is that in its Voronoi cell.", "charges_tried": ["+1", "0", "−1", "−2"], "site": "4 of 6", "place_angstrom": [3.42, 0.09, 6.18], "bonds_of_the_La_that_was_there_in_r2scan": "O at 2.36, O at 2.38, O at 2.43, O at 2.45, O at 2.45, O at 2.66 Å", "the_host_cells_atoms_by_number_of_bonds_in_r2scan": {"La": {"5": 1, "6": 29, "7": 12}, "O": {"3": 2, "4": 48, "5": 13}}, "structure_before_relaxing_made_from_the_r2scan_host": {"lattice_angstrom": [[11.757, 0.444, 0.135], [0.454, 12.668, -0.64], [0.139, -0.635, 12.331]], "positions_angstrom": {"La1": [8.71, 5.43, 1.19], "La2": [9.55, 11.95, 7.87], "La3": [7.86, 2.36, 2.75], "La4": [1.95, 3.36, 6.98], "La5": [11.93, 8.4, 2.04], "La6": [4.25, 1.99, 0.21], "La7": [7.84, 1.66, 11.31], "La8": [10.74, 0.7, 5.07], "La9": [5.92, 7.7, 11.26], "La10": [7.96, 8.59, 8.49], "La11": [1.58, 0.22, 9.69], "La12": [5.89, 8.88, 5.01], "La13": [4.77, 3.44, 4.09], "La14": [8.48, 4.96, 9.33], "La15": [11.64, 6.86, 7.69], "La16": [9.58, 9.23, 5.08], "La17": [0.75, 4.05, 10.49], "La18": [1.77, 1.39, 3.23], "La19": [6.97, 2.6, 7.31], "La20": [8.02, 5.66, 5.15], "La21": [7.64, 12.29, 4.85], "La22": [10.27, 7.35, 11.23], "La23": [2.16, 4.77, 1.53], "La24": [5.25, -0.96, 9.1], "La25": [11.74, 10.65, 10.45], "La26": [5.3, 6.48, 2.18], "La27": [1.14, 10.42, 6.13], "La28": [3.4, 10.69, 11.77], "La29": [4.45, 4.34, 10.56], "La30": [5.99, 12.09, 1.92], "La31": [3.02, 10.23, 2.89], "La32": [3.41, 8.79, 8.27], "La33": [8.03, 10.83, 11.3], "La34": [2.44, 7.03, 4.78], "La35": [10.4, 11.67, 1.53], "La36": [8.1, 8.89, 1.88], "La37": [10.56, 2.59, 7.92], "La38": [-0.41, 4.47, 4.18], "La39": [2.16, 7.85, -0.99], "La40": [11.33, 1.46, 12.9], "La41": [5.42, 6.02, 7.64], "O42": [1.22, 5.28, 5.9], "O43": [2.26, 9.37, 10.19], "O44": [12.27, 3.6, 2.28], "O45": [11.42, 0.79, 2.72], "O46": [8.13, 8.54, 11.21], "O47": [9.83, 7.42, 1.35], "O48": [8.14, 11.16, 1.25], "O49": [3.04, 2.19, 5.17], "O50": [7.15, 7.37, 3.6], "O51": [9.23, 4.46, 3.45], "O52": [9.61, 6.99, 8.87], "O53": [2.68, 3.68, -0.59], "O54": [0.21, 11.49, 8.22], "O55": [11.57, 2.82, 5.55], "O56": [4.14, 5.89, 12.44], "O57": [7.67, 10.12, 3.98], "O58": [8.8, 4.18, 7.06], "O59": [11.78, 2.26, 10.63], "O60": [3.45, 11.12, 7.32], "O61": [9.78, 4.99, 11.3], "O62": [6.14, 4.03, 8.84], "O63": [3.19, -0.22, 2.12], "O64": [0.87, 6.11, 3.08], "O65": [4.05, 6.95, 9.64], "O66": [11.14, 9.86, 0.01], "O67": [1.39, 9.01, 4.0], "O68": [4.2, 7.62, 6.37], "O69": [7.09, 7.39, 6.56], "O70": [13.69, 14.31, 7.12], "O71": [5.5, 10.52, 0.1], "O72": [5.76, 9.51, 9.17], "O73": [6.49, 4.34, 2.66], "O74": [6.12, 1.35, 4.09], "O75": [7.22, -0.28, 10.12], "O76": [0.99, 5.61, 12.44], "O77": [6.4, 1.03, 0.96], "O78": [5.87, 2.76, 11.55], "O79": [8.88, 1.02, 6.71], "O80": [3.78, -0.25, 10.81], "O81": [12.29, 7.08, 9.96], "O82": [5.61, 0.5, 7.2], "O83": [6.84, 6.63, 9.42], "O84": [1.34, 8.31, 6.98], "O85": [6.98, 7.05, 0.62], "O86": [3.42, 2.74, 2.22], "O87": [8.81, 0.43, 3.86], "O88": [9.71, -0.54, 12.38], "O89": [10.12, 6.95, 5.48], "O90": [10.69, 11.2, 5.74], "O91": [6.01, 4.39, 5.95], "O92": [0.95, -0.69, 11.87], "O93": [3.63, 5.39, 3.43], "O94": [8.66, 2.35, 9.26], "O95": [4.29, 8.31, 3.43], "O96": [7.96, 10.53, 6.83], "O97": [9.0, 3.03, 0.78], "O98": [5.02, 11.23, 4.12], "O99": [2.27, 9.46, 0.83], "O100": [10.22, 9.7, 2.94], "O101": [9.67, 10.15, 9.38], "O102": [11.62, 4.51, 8.41], "O103": [2.73, 4.11, 9.02], "O104": [1.92, 11.98, 4.32], "Ag105": [3.42, 0.09, 6.18]}}, "gap_in_hse06_ev": 4.81, "gap_in_r2scan_ev": 3.78, "levels": [{"charges": "+1/0", "above_valence_edge_in_hse06_ev": 0.84, "below_conduction_edge_in_hse06_ev": 3.97, "above_valence_edge_in_r2scan_ev": 0.25}, {"charges": "0/−1", "above_valence_edge_in_hse06_ev": 1.69, "below_conduction_edge_in_hse06_ev": 3.12, "above_valence_edge_in_r2scan_ev": 1.08}, {"charges": "−1/−2", "above_valence_edge_in_hse06_ev": 1.37, "below_conduction_edge_in_hse06_ev": 3.44, "above_valence_edge_in_r2scan_ev": 0.92}, {"charges": "0/−2", "above_valence_edge_in_hse06_ev": 1.53, "below_conduction_edge_in_hse06_ev": 3.28, "above_valence_edge_in_r2scan_ev": 1.0}], "vertical_levels": [{"from_charge": "+1", "to_charge": "0", "above_valence_edge_in_hse06_ev": 2.52, "below_conduction_edge_in_hse06_ev": 2.29}, {"from_charge": "0", "to_charge": "−1", "above_valence_edge_in_hse06_ev": 3.08, "below_conduction_edge_in_hse06_ev": 1.74}, {"from_charge": "−1", "to_charge": "0", "above_valence_edge_in_hse06_ev": 0.26, "below_conduction_edge_in_hse06_ev": 4.55}, {"from_charge": "−1", "to_charge": "−2", "above_valence_edge_in_hse06_ev": 3.01, "below_conduction_edge_in_hse06_ev": 1.8}, {"from_charge": "−2", "to_charge": "−1", "above_valence_edge_in_hse06_ev": 0.22, "below_conduction_edge_in_hse06_ev": 4.59}], "u_by_charge_in_hse06_ev": {"−1": -0.32}, "states_in_hse06": [{"charge": "+1", "unpaired_electrons": 1, "carriers": "on or beside the defect", "lowest_of_the_charges_tried_at_fermi_levels": "below 0.84 eV", "formation_energy_in_r2scan_ev": 7.93, "correction_included_in_hse06_ev": -0.01, "bonds_of_the_added_Ag": "O at 2.07, O at 2.19, O at 2.22, O at 2.25 Å", "new_bonds_between_anions": ["O82–O98 at 1.46 Å"], "atoms_with_most_spin": [{"atom": "Ag105", "spin": 0.38}, {"atom": "O49", "spin": 0.19, "from_the_added_atom_angstrom": 2.1, "bonds": "Ag at 2.07, La at 2.36, La at 2.36, La at 2.46 Å"}, {"atom": "O74", "spin": 0.17, "from_the_added_atom_angstrom": 2.2, "bonds": "Ag at 2.25, La at 2.49, La at 2.71, La at 2.80, La at 2.97, La at 3.16 Å"}, {"atom": "O104", "spin": 0.14, "from_the_added_atom_angstrom": 2.2, "bonds": "Ag at 2.22, La at 2.37, La at 2.46, La at 2.66 Å"}], "other_minima": [{"uncorrected_energy_over_this_in_hse06_ev": 0.14, "unpaired_electrons": 1, "carriers": "some trapped elsewhere in the film"}, {"uncorrected_energy_over_this_in_hse06_ev": 0.17, "unpaired_electrons": 1, "carriers": "some trapped elsewhere in the film"}, {"uncorrected_energy_over_this_in_hse06_ev": 0.48, "unpaired_electrons": 3, "carriers": "some trapped elsewhere in the film"}, {"uncorrected_energy_over_this_in_hse06_ev": 0.69, "unpaired_electrons": 3, "carriers": "some trapped elsewhere in the film"}, {"uncorrected_energy_over_this_in_hse06_ev": 0.83, "unpaired_electrons": 3, "carriers": "some trapped elsewhere in the film"}], "unpaired_electrons_tried_in_either_method": [1, 3], "starts": {"HSE06": 7, "r²SCAN": 24}, "largest_force_ev_per_angstrom": 0.016, "relaxed_positions_of_atoms_that_moved_over_0.15_angstrom": {"La2": [9.42, 11.87, 7.79], "La4": [1.84, 3.09, 6.94], "La5": [11.82, 8.35, 1.94], "La6": [4.41, 2.03, 0.42], "La8": [10.63, 0.93, 5.11], "La9": [6.07, 7.75, 11.1], "La10": [8.2, 8.5, 8.2], "La11": [2.03, 1.07, 10.21], "La13": [4.76, 3.58, 4.12], "La15": [11.57, 6.59, 7.55], "La16": [10.83, 9.36, 5.22], "La17": [0.58, 4.24, 10.47], "La18": [1.86, 1.32, 3.37], "La19": [7.1, 2.69, 7.18], "La20": [8.09, 5.81, 5.12], "La21": [7.91, 12.0, 4.69], "La22": [10.35, 7.49, 11.15], "La24": [5.07, -1.19, 9.21], "La25": [11.79, 10.96, 10.42], "La27": [1.66, 11.51, 6.57], "La29": [4.4, 4.2, 10.49], "La30": [6.07, 11.98, 1.72], "La31": [2.86, 10.19, 2.9], "La32": [2.73, 8.39, 8.18], "La33": [8.11, 10.68, 11.14], "La37": [10.67, 2.15, 8.59], "La40": [11.31, 1.48, 13.06], "O42": [1.33, 5.12, 5.87], "O45": [11.56, 0.65, 2.84], "O46": [8.27, 8.41, 11.4], "O49": [3.2, 2.2, 5.23], "O50": [7.0, 7.47, 3.59], "O53": [2.65, 3.4, -0.53], "O54": [-0.18, 11.92, 8.36], "O55": [11.98, 2.77, 5.32], "O56": [4.0, 5.66, 12.45], "O57": [6.57, 10.51, 3.47], "O58": [8.62, 4.36, 7.04], "O59": [11.67, 2.42, 10.8], "O60": [3.4, 10.6, 7.77], "O63": [3.23, -0.38, 2.21], "O67": [1.15, 8.88, 3.71], "O68": [4.03, 7.55, 6.38], "O70": [13.48, 14.14, 7.43], "O71": [5.53, 10.57, -0.1], "O72": [6.48, 9.62, 9.36], "O74": [6.07, 1.25, 4.56], "O77": [6.51, 1.18, 1.14], "O80": [3.93, -0.16, 11.0], "O81": [12.56, 6.99, 9.75], "O82": [6.28, -0.06, 7.4], "O83": [6.94, 6.7, 9.28], "O84": [0.92, 8.2, 6.67], "O88": [9.83, -0.46, 12.43], "O90": [11.36, 11.61, 5.61], "O92": [1.1, -0.45, 11.87], "O94": [8.56, 2.48, 9.38], "O95": [4.14, 8.37, 3.51], "O96": [8.73, 10.21, 6.32], "O98": [5.84, 11.7, 6.06], "O100": [10.04, 9.77, 3.04], "O102": [11.55, 4.28, 8.42], "O103": [2.61, 3.41, 9.16], "O104": [2.7, 12.05, 4.51], "Ag105": [4.19, 0.4, 5.47]}}, {"charge": "0", "unpaired_electrons": 0, "carriers": "on or beside the defect", "lowest_of_the_charges_tried_at_fermi_levels": "above 0.84 eV and below 1.53 eV", "formation_energy_in_r2scan_ev": 8.18, "bonds_of_the_added_Ag": "O at 1.98, O at 2.02, O at 2.02, O at 2.03 Å", "other_minima": [{"uncorrected_energy_over_this_in_hse06_ev": 0.19, "unpaired_electrons": 0}], "unpaired_electrons_tried_in_either_method": [0, 2], "starts": {"HSE06": 2, "r²SCAN": 31}, "largest_force_ev_per_angstrom": 0.031, "relaxed_positions_of_atoms_that_moved_over_0.15_angstrom": {"La2": [9.5, 11.82, 7.74], "La4": [1.86, 3.11, 6.98], "La6": [4.46, 2.07, 0.48], "La8": [10.56, 0.95, 5.15], "La10": [7.98, 8.58, 8.32], "La11": [2.05, 0.92, 10.17], "La12": [5.81, 8.88, 5.16], "La16": [10.9, 9.36, 5.25], "La17": [0.56, 4.21, 10.56], "La18": [1.85, 1.26, 3.45], "La20": [8.12, 5.79, 5.22], "La22": [10.21, 7.57, 11.13], "La24": [5.0, -0.94, 8.97], "La25": [11.84, 10.93, 10.41], "La27": [1.57, 11.47, 6.66], "La29": [4.39, 4.2, 10.54], "La30": [6.11, 11.98, 1.69], "La32": [3.26, 8.81, 8.23], "La33": [8.15, 10.82, 11.17], "La36": [8.13, 8.89, 2.18], "La37": [10.69, 2.21, 8.63], "La40": [11.33, 1.46, 13.06], "O42": [1.37, 5.17, 5.98], "O45": [11.54, 0.64, 2.92], "O46": [8.08, 8.57, 10.86], "O48": [8.24, 10.98, 1.11], "O49": [3.33, 1.95, 5.43], "O53": [2.74, 3.42, -0.45], "O54": [-0.15, 11.95, 8.39], "O55": [12.0, 2.79, 5.3], "O56": [4.28, 5.88, 12.35], "O57": [6.63, 10.55, 3.48], "O58": [8.65, 4.33, 7.03], "O59": [11.67, 2.38, 10.81], "O60": [3.07, 11.33, 8.4], "O61": [9.85, 5.16, 11.25], "O62": [5.95, 4.02, 8.8], "O63": [3.26, -0.47, 2.23], "O67": [1.2, 8.87, 3.76], "O70": [13.36, 14.17, 7.35], "O71": [5.56, 10.58, -0.25], "O72": [5.67, 9.52, 8.65], "O73": [6.34, 4.23, 2.53], "O74": [6.11, 1.26, 3.9], "O75": [7.2, -0.38, 9.93], "O76": [1.13, 5.57, 12.49], "O77": [6.63, 1.02, 0.9], "O80": [4.04, -0.04, 11.1], "O82": [5.56, 0.6, 6.97], "O84": [1.04, 8.45, 6.81], "O85": [7.02, 7.21, 0.7], "O86": [3.37, 2.67, 2.42], "O88": [9.86, -0.5, 12.47], "O89": [10.34, 6.95, 5.55], "O90": [11.26, 11.63, 5.72], "O92": [1.12, -0.46, 11.91], "O94": [8.53, 2.54, 9.35], "O96": [8.46, 10.3, 6.34], "O98": [4.71, 10.92, 5.96], "O102": [11.54, 4.34, 8.47], "O103": [2.58, 3.4, 9.2], "O104": [2.59, 12.1, 4.51], "Ag105": [3.86, 0.09, 6.0]}}, {"charge": "−1", "unpaired_electrons": 1, "carriers": "on or beside the defect", "formation_energy_in_r2scan_ev": 9.25, "correction_included_in_hse06_ev": 0.16, "bonds_of_the_added_Ag": "O at 2.13, O at 2.15, O at 2.30, O at 2.31 Å", "atoms_with_most_spin": [{"atom": "Ag105", "spin": 0.36}, {"atom": "O98", "spin": 0.21, "from_the_added_atom_angstrom": 2.1, "bonds": "Ag at 2.13, La at 2.46, La at 2.71, La at 2.77 Å"}, {"atom": "O104", "spin": 0.2, "from_the_added_atom_angstrom": 2.3, "bonds": "Ag at 2.31, La at 2.40, La at 2.42, La at 2.52, La at 2.82 Å"}, {"atom": "O82", "spin": 0.13, "from_the_added_atom_angstrom": 2.3, "bonds": "Ag at 2.30, La at 2.39, La at 2.43, La at 2.67 Å"}], "unpaired_electrons_tried_in_either_method": [1], "starts": {"HSE06": 2, "r²SCAN": 21}, "largest_force_ev_per_angstrom": 0.046, "relaxed_positions_of_atoms_that_moved_over_0.15_angstrom": {"La2": [9.52, 11.81, 7.73], "La4": [1.83, 3.09, 6.93], "La6": [4.44, 2.07, 0.42], "La8": [10.69, 0.87, 5.13], "La10": [7.96, 8.57, 8.28], "La11": [1.98, 0.85, 10.11], "La12": [5.71, 8.88, 5.18], "La16": [10.83, 9.33, 5.27], "La17": [0.57, 4.2, 10.53], "La18": [1.81, 1.33, 3.39], "La22": [10.19, 7.57, 11.12], "La24": [5.0, -0.88, 9.0], "La25": [11.83, 10.92, 10.38], "La27": [1.6, 11.39, 6.56], "La29": [4.37, 4.19, 10.52], "La30": [6.1, 12.01, 1.72], "La31": [2.91, 10.2, 3.06], "La32": [3.27, 8.83, 8.17], "La33": [8.13, 10.81, 11.17], "La36": [8.11, 8.9, 2.22], "La37": [10.66, 2.21, 8.55], "O42": [1.32, 5.17, 5.95], "O46": [8.05, 8.57, 10.83], "O48": [8.2, 10.98, 1.13], "O49": [3.24, 2.05, 5.33], "O50": [7.02, 7.4, 3.67], "O53": [2.72, 3.46, -0.49], "O54": [-0.16, 11.94, 8.42], "O55": [11.91, 2.83, 5.29], "O56": [4.28, 5.89, 12.33], "O57": [6.6, 10.58, 3.54], "O58": [8.61, 4.31, 7.04], "O59": [11.65, 2.38, 10.76], "O60": [3.1, 11.38, 8.33], "O61": [9.82, 5.17, 11.25], "O62": [5.92, 3.96, 8.77], "O63": [3.26, -0.46, 2.3], "O65": [3.94, 6.95, 9.53], "O67": [1.16, 8.87, 3.78], "O68": [4.04, 7.5, 6.38], "O69": [6.95, 7.31, 6.58], "O70": [13.32, 14.14, 7.29], "O71": [5.54, 10.61, -0.29], "O72": [5.66, 9.56, 8.39], "O73": [6.37, 4.27, 2.53], "O74": [6.15, 1.26, 3.94], "O75": [7.19, -0.39, 9.97], "O77": [6.61, 1.04, 0.93], "O80": [4.0, -0.04, 11.09], "O82": [5.66, 0.34, 7.0], "O84": [1.02, 8.43, 6.82], "O85": [7.0, 7.24, 0.71], "O89": [10.29, 6.92, 5.54], "O90": [11.19, 11.56, 5.77], "O92": [1.1, -0.47, 11.89], "O94": [8.52, 2.52, 9.35], "O96": [8.55, 10.22, 6.36], "O98": [4.0, 10.59, 5.58], "O102": [11.48, 4.36, 8.46], "O103": [2.56, 3.45, 9.15], "O104": [2.06, 12.19, 4.35], "Ag105": [3.69, 0.02, 5.86]}}, {"charge": "−2", "unpaired_electrons": 0, "carriers": "on or beside the defect", "lowest_of_the_charges_tried_at_fermi_levels": "above 1.53 eV", "formation_energy_in_r2scan_ev": 10.18, "correction_included_in_hse06_ev": 0.41, "bonds_of_the_added_Ag": "O at 2.25, O at 2.29, O at 2.43 Å", "unpaired_electrons_tried_in_either_method": [0, 2], "starts": {"HSE06": 1, "r²SCAN": 19}, "largest_force_ev_per_angstrom": 0.014, "relaxed_positions_of_atoms_that_moved_over_0.15_angstrom": {"La4": [1.88, 3.11, 6.89], "La6": [4.42, 2.06, 0.36], "La10": [7.97, 8.56, 8.28], "La11": [1.87, 0.63, 10.06], "La12": [5.65, 8.88, 5.21], "La15": [11.65, 6.71, 7.67], "La16": [10.86, 9.33, 5.3], "La18": [1.8, 1.33, 3.39], "La21": [7.84, 12.15, 4.82], "La22": [10.2, 7.49, 11.13], "La24": [5.07, -0.86, 9.02], "La25": [11.8, 10.88, 10.42], "La27": [1.72, 11.45, 6.36], "La30": [6.11, 12.05, 1.81], "La31": [2.89, 10.23, 3.09], "La32": [3.24, 8.85, 8.15], "La36": [8.12, 8.9, 2.27], "La37": [10.67, 2.25, 8.5], "La40": [11.31, 1.52, 13.04], "O46": [8.06, 8.55, 10.82], "O48": [8.18, 10.99, 1.17], "O49": [3.2, 2.08, 5.25], "O50": [7.01, 7.41, 3.71], "O54": [-0.11, 12.02, 8.53], "O55": [11.94, 2.84, 5.27], "O56": [4.3, 5.91, 12.33], "O57": [6.62, 10.57, 3.6], "O58": [8.68, 4.3, 7.06], "O59": [11.71, 2.43, 10.75], "O60": [3.14, 11.35, 8.22], "O61": [9.7, 5.17, 11.3], "O63": [3.28, -0.47, 2.32], "O65": [3.96, 7.04, 9.55], "O67": [1.14, 8.84, 3.78], "O68": [4.03, 7.47, 6.39], "O69": [6.94, 7.28, 6.6], "O70": [13.37, 14.16, 7.26], "O71": [5.55, 10.62, -0.32], "O72": [5.67, 9.58, 8.23], "O73": [6.4, 4.29, 2.53], "O77": [6.57, 1.06, 0.99], "O79": [9.0, 1.11, 6.8], "O80": [3.95, -0.07, 11.05], "O82": [6.03, 0.31, 7.18], "O84": [1.04, 8.33, 6.78], "O85": [7.0, 7.28, 0.75], "O89": [10.28, 6.92, 5.55], "O90": [11.19, 11.55, 5.88], "O92": [1.08, -0.53, 11.93], "O94": [8.56, 2.47, 9.38], "O96": [8.61, 10.21, 6.39], "O98": [3.84, 10.56, 5.39], "O100": [10.16, 9.77, 3.11], "O102": [11.58, 4.35, 8.44], "O103": [2.69, 3.78, 9.04], "O104": [1.66, 12.09, 4.1], "Ag105": [4.05, 0.07, 5.79]}}]}